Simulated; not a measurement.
{"formula": "ZrO2", "space_group": "P4_2/nmc", "property": "the electronic and static permittivities, Born charges and optical vibrations at Γ", "method": {"name": "the dielectric response, starting from the crystal as relaxed in revPBE+D3", "program": "our DFT code", "run_in": "revPBE+D3", "as_run": ["Our DFT code calculated the response to a field and the vibrations at Γ by perturbation theory in revPBE+D3, for the relaxed crystal."], "by_quantity": ["birefringence: revPBE+D3, of the electrons alone, at long wavelengths; in size", "refractive index: revPBE+D3, of the electrons alone, at long wavelengths"], "in_general": "Perturbation theory gives the electronic permittivity and, except in most magnets, the Born charges. Where it can't take the ground state's functional, another stands in. Harmonic vibrations give the ions' part. Against measurements, r²SCAN's electronic permittivity was typically 5% off (HSE06's 2%), at worst 31% high or 66% low, and the top frequency 3%. Across 120 crystals, r²SCAN's static permittivity was typically 4% off below 20, and 21% above. Our DFT code gives the electrons' response and force constants. A repeat uses VASP. Our own scripts take slopes where runs give only forces or Berry phases, impose symmetry and sum rules, find the modes, and apply Gonze and Lee's formulas."}, "notes": ["Our DFT code calculated the response to a field and the vibrations at Γ by perturbation theory in revPBE+D3, for the relaxed crystal."], "structure": {"origin_choice": 2, "cell": {"a": 3.599, "c": 5.222}, "sites": [["Zr", "2a", 0.75, 0.25, 0.75], ["O", "4d", 0.25, 0.25, 0.0525]], "relaxed_in": "revPBE+D3", "starting_structure": "a calculated one from the Materials Project"}, "values": {"electronic_permittivity": 5.49, "static_permittivity": 63.0, "refractive_index": 2.342, "birefringence": 0.142, "lowest_optical_vibration_at_Γ_in_cm⁻¹": 96, "highest_vibration_at_Γ_without_the_longitudinal_shift_in_cm⁻¹": 637, "highest_vibration_at_Γ_with_the_longitudinal_shift_in_cm⁻¹": 729}, "notes_on_the_results": {"notes": ["Electronic permittivity ε∞, with the ions held: 5.70 in the plane of a and b and 5.05 along c, with a mean of 5.49. Well below the gap and above the vibrations, the mean gives a refractive index of 2.342, and the birefringence is 0.142, with the lower index for a field along c.", "Born charges in e, as means over directions: Zr +5.50 (principal values +4.91, +5.79 and +5.79), O −2.75 (principal values −3.72, −2.45 and −2.07).", "Static permittivity, with the ions free and the cell held: 85.1 in the plane of a and b and 18.8 along c, with a mean of 63.0. Of the 57.5 that the ions add to the mean, 47.6 comes from the vibration at 96 cm⁻¹ (kinetic energy 86% O and 14% Zr) and 5.39 from that at 434 cm⁻¹ (88% O and 12% Zr). The polar vibrations' mean frequency, weighted by what each adds and taken over inverse squares, is 105 cm⁻¹.", "Optical vibrations at Γ, without the longitudinal shift, in cm⁻¹: 96* (×2), 130 (×2), 292, 298, 328*, 433 (×2), 434* (×2), 587, 637 (×2), 637. Those marked * are infrared-active. The lowest one's kinetic energy is 86% O and 14% Zr, and the highest one's 100% O. With the field that a long polar wave brings, the highest frequency in any direction is 729 cm⁻¹, and that vibration's kinetic energy is 78% O and 22% Zr."]}, "run_times": {"this_calculation": ["Our DFT code, revPBE+D3 DFPT Γ-point phonons, permittivity and Born charges with their ground state (6 atoms, 150 k-points, 600-point k-mesh for the field's response in a reduced basis): 34 s on 4 vCPUs (AMD EPYC)."]}}